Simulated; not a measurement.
{"formula": "Rb2NpBr2Cl4", "space_group": "I4/mmm", "property": "Bader charges", "method": {"name": "r²SCAN+U (U = 1 eV on Np), with Bader's analysis of the density", "program": "our DFT code", "known_error": "In our tests on over 100 crystals, our DFT code's and VASP's mean charges of an element differed by 0.01 e in the median, and by about 0.3 e at most, in perchlorates, where our DFT code's match a calculation with all the electrons."}, "notes": ["A Bader charge is not an oxidation state: in a salt it's usually smaller, and in an alloy it also counts how the atoms share the space.", "Our own script averages the atoms' charges, and gives any maximum of the density on a bond between two like atoms of a non-metal or metalloid to those atoms.", "The values leave out spin–orbit coupling.", "The remaining notes are on the crystal's structure and ground state.", "The ground state's moments on neptunium are the spins alone, without the orbital moments that spin–orbit coupling brings. The real moments on neptunium, and their order, may be quite different, or they may vanish.", "With spin–orbit coupling a gap in r²SCAN+U is usually too narrow, so it needn't be nearer the real one than the gap without.", "r²SCAN+U can choose the wrong magnetic order, or give one to a crystal that really has none."], "caution": "The crystal's structure or ground state is in some doubt; see the notes after the results.", "values": {"mean_charges_e": {"Rb": 0.9, "Np": 2.27, "Br": -0.65, "Cl": -0.69}, "mean_basin_volumes_Å3": {"Rb": 31.0, "Np": 18.3, "Br": 40.5, "Cl": 35.0}}, "structure": {"cell": {"a": 7.473, "c": 10.831}, "sites": [["Rb", "4d", 0, 0.5, 0.25], ["Np", "2a", 0, 0, 0], ["Br", "4e", 0, 0, 0.2562], ["Cl", "8h", 0.2458, 0.2458, 0]], "relaxed_in": "r²SCAN+U (U = 1 eV on Np)", "starting_structure": "a calculated one from the Alexandria database"}, "ground_state": {"method": "r²SCAN+U", "program": "our DFT code", "energy_above_hull_meV_per_atom": 7, "magnetic_order": "antiferromagnetic", "kind_of_order_is_decided_in_this_method": false}, "notes_on_the_results": {"notes": ["The remaining notes are on the crystal's structure and ground state.", "The magnetic order is undecided, since the lowest states are too close to rank with confidence. The spins lie 7.5 Å or more apart and hardly couple, so they would be paramagnetic at all but the lowest temperatures.", "The gap depends on the order: in r²SCAN+U and on the same k-points, another state, with a net moment of 3.0 μB per formula unit, has a gap that is 0.17 eV narrower."]}, "run_times": {"this_property": ["Our DFT code, r²SCAN+U single point with Bader charges (18 atoms, 64 k-points, spin-polarised): 32 s on 16 vCPUs (Intel Xeon)."]}}